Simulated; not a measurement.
{"formula": "Na3YBi2S6", "space_group": "C2/m", "property": "relaxed structure and formation energy", "method": {"name": "r²SCAN", "program": "dft", "known_error": "On compounds other than oxides and halides in our tests, it missed measured formation enthalpies by 0.06 eV per atom and volumes by 1.6% on average. Its competing phases and elements may have used any of our builds. Put on one zero, their energies agreed within 0.13 meV per atom in nine of ten, but about one magnetic run in fifty ended in another state."}, "notes": ["A learned potential took the relaxation's first steps, and DFT finished it. No distortion of lower symmetry was looked for, except any that an order of spins or orbitals brings, so the crystal may be unstable against one.", "The values with spin–orbit coupling rest on a further run, with no atom moved. All the others leave it out. In our tests on four compounds of Pb, formation energies lay 0.12 eV per atom below measured enthalpies on average without the coupling, and 0.03 below with it.", "The hull is built from a list of measured and predicted phases of these elements, in the same method. Most of those were relaxed by a learned potential and then loosely by DFT, which in a few left the potential's cell as it was.", "In our tests the cohesive energies of 22 transition metals missed by 0.4 eV per atom on average, and a compound carries its elements' errors in proportion.", "Without spin–orbit coupling, which lowers free atoms of Tl, Pb, Bi and Po, the cohesive energy is too high.", "A label such as Na1 counts that element's sites, in the structure's order.", "Our list of phases has no other structure of this formula, so none was compared.", "Without spin–orbit coupling, the gap in r²SCAN of a compound of Pb, Bi or Po can be far wider than the real one, as it is in PbTe and Bi₂Te₃.", "With spin–orbit coupling a gap in r²SCAN is usually too narrow, so it needn't be nearer the real one than the gap without."], "structure": {"cell": {"a": 6.983, "b": 12.095, "c": 7.074, "beta": 109.23}, "sites": [["Na", "2a", 0, 0, 0], ["Na", "4g", 0, 0.3293, 0], ["Y", "2d", 0, 0.5, 0.5], ["Bi", "4h", 0, 0.1662, 0.5], ["S", "4i", 0.2521, 0, 0.7347], ["S", "8j", 0.2412, 0.337, 0.7344]], "relaxed_in": "r²SCAN", "before_relaxation": {"source": "a calculated one from the Alexandria database", "space_group": "C2/m", "cell": {"a": 7.016, "b": 12.158, "c": 7.14, "beta": 109.14}, "sites": [["Na", "2a", 0, 0, 0], ["Na", "4g", 0, 0.3287, 0], ["Y", "2d", 0, 0.5, 0.5], ["Bi", "4h", 0, 0.1661, 0.5], ["S", "4i", 0.252, 0, 0.7332], ["S", "8j", 0.2405, 0.3372, 0.7329]]}}, "values": {"formation_energy_eV_per_atom": -1.301, "energy_above_hull_meV_per_atom": 0, "cohesive_energy_eV_per_atom": 3.77, "band_gap_eV": 2.44, "gap_is_direct": false, "least_direct_gap_eV": 2.62, "density_g_per_cm3": 4.52, "volume_Å3_per_atom": 23.51, "magnetic_order": "none", "formation_energy_with_spin_orbit_eV_per_atom": -1.239, "band_gap_with_spin_orbit_eV": 1.82, "least_direct_gap_with_spin_orbit_eV": 1.99, "dimensions_of_bonding": 3, "is_polar": false, "nearest_neighbours_Å": {"Y–S": 2.76, "Bi–S": 2.82, "Na–S": 2.91}, "neighbours": {"Na1": "6 S (4 at 2.91 and 2 at 2.97 Å) [NaS₆ octahedron, angles 85 to 95°]", "Na2": "6 S (2 at 2.91, 2 at 2.93 and 2 at 2.94 Å) [NaS₆ octahedron, angles 85 to 94°]", "Y": "6 S (4 at 2.76 and 2 at 2.77 Å) [YS₆ octahedron]", "Bi": "6 S (2 at 2.82 and 4 at 2.83 Å) [BiS₆ octahedron, angles 86 to 92°]", "S1": "1 Y at 2.77 Å, 2 Bi at 2.82 Å and 3 Na (2 at 2.94 and 1 at 2.97 Å)", "S2": "1 Y at 2.76 Å, 2 Bi at 2.83 Å and 3 Na (2 at 2.91 and 1 at 2.93 Å)"}, "shortest_distances_of_other_pairs_Å": {"Na–Na": 3.98}, "lowest_mixture_of_other_formulas": [{"formula": "NaBiS2", "space_group": "R-3m", "share_of_atoms": 0.667, "formation_energy_eV_per_atom": -0.878, "structure_is_from": "the Materials Project"}, {"formula": "NaYS2", "space_group": "R-3m", "share_of_atoms": 0.333, "formation_energy_eV_per_atom": -2.146, "structure_is_from": "the Materials Project"}], "energy_above_that_mixture_meV_per_atom": 0}, "notes_on_the_results": {"notes": ["Through its 6 S, each Na shares edges with 6 Na, 2 Y and 4 Bi, and corners with 2 Y and 4 Bi. Through its 6 S, Y shares edges with 6 Na and 6 Bi, and corners with 6 Na. Through its 6 S, Bi shares edges with 6 Na, 3 Y and 3 Bi, and corners with 6 Na.", "The formation energy is relative to bcc Na, hcp Y (ferromagnetic in r²SCAN, unlike the real metal; the moments lower that metal by about 40 meV per Y atom), rhombohedral Bi and orthorhombic S₈.", "No moments survive from a start with parallel spins.", "The band gap is indirect, from the zone-boundary point k = (0, 1, 0) to a point near k = (0, 0, 0.2). The least direct gap lies at a point near k = (0.05, 0, 0.17). Here k is in the reciprocal axes of the conventional cell."]}, "run_times": {"relaxation_and_ground_state": ["The learned potential PET-MAD, first guess at the structure, which DFT may not use (12 atoms): 11 s on 4 vCPUs (Intel Xeon).", "r²SCAN single point, 3 runs (12 atoms): from 6 s (3×3×3 k-mesh) to 17 s (135 k-points) on 4 vCPUs (AMD EPYC), summing to 36 s.", "r²SCAN relaxation (12 atoms, 36 k-points, 4 steps): 12 s on 4 vCPUs (AMD EPYC).", "r²SCAN single point with band energies (12 atoms, 32 k-points, bands at 85 k-points): 9 s on 16 vCPUs (AMD EPYC).", "r²SCAN single point with band energies, 3 runs (12 atoms, 32 k-points): from 10 s (bands at 15 k-points) to 15 s (bands at 28 k-points) on 4 vCPUs (AMD EPYC), summing to 38 s.", "r²SCAN+SOC single point with band energies, 2 runs (12 atoms, 3×3×3 k-mesh): 7 s (bands at 12 k-points) and 7 s (with a search for the band edges over many further k-points) on 16 vCPUs.", "Together these used 13 vCPU-minutes."]}}